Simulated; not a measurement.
{"property": "how strain changes a hop's barrier", "host": "quartz-type GeO2", "formula": "GeO2", "defect": "an interstitial Fe", "symbol": "Fe_i", "method": "Plane-wave PAW DFT, in a supercell of 126 sites with one k-point away from Γ, Gaussian smearing of 0.01 eV and no symmetry, at 0 K and without vibrations, dispersion or spin–orbit coupling. The starts are the lowest form and the highest saddle of the lowest path for long-range travel that a search with elastic bands had found in r²SCAN, without strain and with an older build. r²SCAN relaxed the atoms to 0.005 eV/Å without strain, and to 0.01 at each strain of the series. The saddle, to twice those forces, came from a minimum-mode search that tested its curvature and order once but not its ends, and was mostly followed by relaxations across that mode and our own Newton steps along it. HSE06 and PBEsol each moved the atoms again, without strain. Each method has its own lattice and elastic constants, and its cutoff's middle is 570 eV in r²SCAN, 510 eV in HSE06 and 510 eV in PBEsol. Each relaxed cell was searched for lower electronic states, with an open shell's net spin held. A strained one starts from the unstrained structure and magnetic order, so another form may come lower under strain. Dipoles come from the stress less the perfect supercell's, averaged over the defect's own symmetry. Charged formation energies have Kumagai and Oba's correction, with r²SCAN's static permittivity and its slope in the strain. Their dipoles take the band edge's own slope, in place of the program's estimated offset. A barrier is a plain difference of energies.", "known_error": "This kind missed its check against measurements. The main methods missed five measured migration volumes, all small, by 93% of their mean size on average. Only one was in a host with a gap, germanium, where r²SCAN has the right sign but over twice the size. No saddle's anisotropy was checked. A migration volume can depend on the supercell's size, mostly in oxides and Ge. In r²SCAN a larger supercell changed 13 of 77 migration volumes by over 10% and 0.5 Å³, with a median of 19% among those. Ten of them were among the 32 in oxides, and two among the five in Ge.", "definitions": "Strain and stress are positive in tension. The conventional cell's a lies along x and its b in the plane of x and y, and tensors are listed as xx, yy, zz, yz, xz and xy. The elastic dipole is minus the formation energy's slope in the strain, with the atoms' chemical potentials fixed. The relaxation volume is that energy's slope in the pressure, where 1 Å³ is 6.24 meV/GPa. It's the crystal's change of volume at a fixed number of sites. An atom's listed neighbours are only its nearest, and may leave out bonds that are over about a tenth longer. A charged defect's values depend on where its electrons go, and have the Fermi level tied to the valence band's top unless they name the conduction band. Where a strain splits either edge, dipoles and slopes take its mean. The barrier is the saddle's energy over the lowest form's, which needn't lie beside it, and leaves out the defect's formation. The migration dipole is the saddle's less the mean over the lowest form's orientations, and a positive migration volume means that pressure raises the barrier. Under biaxial strain the crystal is a film on the named plane with a free face, and under uniaxial stress a bar along the named direction with free sides, both by linear elasticity. Slopes are for the printed orientation under each equivalent plane or direction. The series takes at each sign the one that lowers the energy most, as if the defect could turn, and does so for the form and the saddle separately, so it gives the easiest copy of this hop, which needn't be enough for long-range travel. The barrier's slopes hold only while a strain splits the lowest form's orientations by less than kT.", "notes": ["This charge needn't be the stable one at a given Fermi level.", "Without strain, one such path runs only along one line, or any equivalent one, and the search found none as low that spreads further.", "All the methods share a supercell and k-point that needn't have the host's symmetry. Where an unpaired electron has nearly equal orbitals to choose from, that can pick one or turn the dipole."], "host_crystal": {"space_group": "P3_121", "a_b_c_Å": {"r²SCAN": [4.987, 4.987, 5.675], "HSE06": [5.066, 5.066, 5.698], "PBEsol": [4.989, 4.989, 5.691]}, "volume_per_atom_Å3": {"r²SCAN": 13.58, "HSE06": 14.07, "PBEsol": 13.63}, "bulk_modulus_GPa": {"r²SCAN": 40, "HSE06": 37, "PBEsol": 36}, "elastic_constants_in_r²SCAN_GPa": {"C11": 62, "C12": 24, "C13": 25, "C33": 111, "C44": 34, "C66": 19}, "band_gap_eV": {"r²SCAN": 4.22, "HSE06": 5.51, "PBEsol": 3.38}, "gap_under_pressure_meV_per_GPa": {"r²SCAN": 41.7, "HSE06": 56.0, "PBEsol": 31.1}}, "lowest_form": {"charge": 3, "net_spin_μB": 5, "structure_in_r²SCAN": {"point_group_within_0.04_Å": "2", "in_words": "One Fe lies between the sites, with 6 O at 1.99 to 2.18 Å. The host's other largest moves are O by 0.51 Å, O by 0.50 Å, O by 0.41 Å and O by 0.41 Å. The largest moments, in μB, are 4.11 on Fe, 0.14 on O, 0.14 on O and 0.12 on O.", "nearest_atoms_Å": ["Fe 0.00 0.00 0.00", "O -1.00 -1.69 -0.36", "O 1.96 0.02 0.37", "O -0.22 1.62 1.26", "O -1.30 1.00 -1.26", "O 1.02 0.41 -1.88", "O -0.85 -0.68 1.89"]}, "Bader_charges_and_volumes_in_r²SCAN": "Fe +1.87 e and 8.6 Å³; the perfect host's Ge +2.56 e and 7.6 Å³; the perfect host's O -1.28 e and 16.6 Å³", "elastic_dipole_eV": {"r²SCAN": [-1.1, -3.2, 1.9, -0.2, -0.3, 1.8], "HSE06": [-2.1, -4.5, 0.0, -0.3, -0.6, 1.8], "PBEsol": [-1.0, -2.7, 2.1, -0.2, -0.4, 1.5]}, "relaxation_volume_Å3": {"r²SCAN": -5.9, "HSE06": -11.4, "PBEsol": -5.3}, "relaxation_volume_with_the_Fermi_level_at_the_conduction_band_Å3": {"r²SCAN": 14.1, "HSE06": 15.5, "PBEsol": 9.6}}, "saddle": {"charge": 3, "net_spin_μB": 5, "structure_in_r²SCAN": {"point_group_within_0.04_Å": "1", "in_words": "One Fe lies between the sites, with 5 O at 1.95 to 2.24 Å. The host's other largest moves are O by 0.70 Å, O by 0.63 Å, Ge by 0.41 Å and Ge by 0.38 Å. The largest moments, in μB, are 4.14 on Fe, 0.15 on O, 0.14 on O and 0.12 on O.", "nearest_atoms_Å": ["Fe 0.00 0.00 0.00", "O 1.36 1.34 0.36", "O -1.82 -0.48 -0.52", "O 1.23 -1.00 1.31", "O 0.28 -1.54 -1.44", "O -1.34 0.55 1.72", "O 0.24 1.50 -1.90", "Ge 2.60 0.15 0.99", "Ge -1.40 -2.15 -1.14"]}, "Bader_charges_and_volumes_in_r²SCAN": "Fe +1.88 e and 9.2 Å³", "elastic_dipole_eV": {"r²SCAN": [1.2, -2.2, -0.7, 1.0, 2.4, 2.3], "HSE06": [0.8, -2.5, -2.7, 0.5, 1.8, 1.9], "PBEsol": [1.1, -1.9, -0.4, 1.1, 2.1, 2.1]}, "relaxation_volume_Å3": {"r²SCAN": -2.2, "HSE06": -5.1, "PBEsol": -1.8}, "relaxation_volume_with_the_Fermi_level_at_the_conduction_band_Å3": {"r²SCAN": 17.9, "HSE06": 21.8, "PBEsol": 13.2}}, "hop": {"largest_moves_between_its_ends": "Fe by (-0.1, 0.4, -1.9) Å", "barrier_eV": {"r²SCAN": 0.39, "HSE06": 0.35, "PBEsol": 0.4}, "migration_dipole_eV": {"r²SCAN": [3.4, -0.1, -2.7, 1.0, 2.4, 2.3], "HSE06": [4.1, 0.8, -2.8, 0.5, 1.8, 1.9], "PBEsol": [3.0, -0.1, -2.5, 1.1, 2.1, 2.1]}, "migration_volume_Å3": {"r²SCAN": 3.6, "HSE06": 6.2, "PBEsol": 3.5}, "slopes_of_the_barrier": {"meV_per_%_of_biaxial_strain": {"(0 0 1)": {"r²SCAN": -45, "HSE06": -61, "PBEsol": -40}}, "meV_per_%_of_strain_under_uniaxial_stress": {"[1 0 0]": {"r²SCAN": -38, "HSE06": -44, "PBEsol": -34}, "[1 1 0]": {"r²SCAN": -30, "HSE06": -35, "PBEsol": -28}, "[0 1 0]": {"r²SCAN": 23, "HSE06": 10, "PBEsol": 21}}}, "classical_rates_with_an_assumed_prefactor_of_1e13_per_s": {"at_400_°C": {"log10_of_hops_per_s": {"r²SCAN": 10.1, "HSE06": 10.4, "PBEsol": 10.0}, "factor_at_1_GPa_of_pressure": {"r²SCAN": 0.68, "HSE06": 0.51, "PBEsol": 0.69}, "range_of_the_methods_in_decades": 0.4}}}, "agreement_of_the_methods": "Each of the defect's volumes and slopes has 3 methods. Of the 9 that aren't close to zero, they agree on every sign, and their range is a median 40% of the largest size.", "series_in_r²SCAN": {"hydrostatic_pressure": {"volume_change_%": [-1.5, 0.0, 1.5], "pressure_GPa": [0.62, 0.0, -0.58], "lowest_form": {"mean_distance_from_Fe_to_its_6_nearest_O_Å": [2.077, 2.078, 2.08]}, "saddle": {"mean_distance_from_Fe_to_its_4_nearest_O_Å": [2.015, 2.02, 2.025]}, "barrier_eV": [0.402, 0.39, 0.375]}, "biaxial_strain_on_(0 0 1)": {"strain_%": [-2.0, -1.0, 0.0, 1.0, 2.0], "stress_GPa": [-1.6, -0.77, 0.0, 0.72, 1.4], "volume_change_per_unit_strain": 1.54, "lowest_form": {"mean_distance_from_Fe_to_its_6_nearest_O_Å": [2.079, 2.078, 2.078, 2.08, 2.081]}, "saddle": {"mean_distance_from_Fe_to_its_4_nearest_O_Å": [2.005, 2.012, 2.02, 2.027, 2.027]}, "barrier_eV": [0.459, 0.429, 0.39, 0.34, 0.282]}, "uniaxial_stress_along_[1 0 0]_unless_another_is_named": {"strain_%": [-1.0, 0.0, 1.0], "stress_GPa": [-0.51, 0.0, 0.51], "volume_change_per_unit_strain": 0.52, "lowest_form": {"direction": ["[0 1 0]", null, "[1 0 0]"], "mean_distance_from_Fe_to_its_6_nearest_O_Å": [2.079, 2.078, 2.08]}, "saddle": {"direction": ["[0 1 0]", null, "[1 0 0]"], "mean_distance_from_Fe_to_its_4_nearest_O_Å": [2.021, 2.02, 2.026]}, "barrier_eV": [0.392, 0.39, 0.365]}}, "run_times": ["r²SCAN relaxation and search for lower states of the perfect supercell, in the DFT code (126 atoms): 163 s on 8 vCPUs (AMD EPYC).", "r²SCAN relaxation and search for lower states, in the DFT code (127 atoms): 281 s on 8 vCPUs (AMD EPYC 9755).", "r²SCAN relaxations and searches for lower states under strain of the perfect supercell, in the DFT code, 4 runs (126 atoms): 282 to 510 s each on 8 vCPUs (AMD EPYC).", "r²SCAN relaxations and searches for lower states under strain, in the DFT code (127 atoms): 1,924 s on 8 vCPUs (AMD EPYC 9755).", "r²SCAN saddle search and search for lower states, in the DFT code (127 atoms): 2,584 s on 8 vCPUs (AMD EPYC 9755).", "r²SCAN saddle searches and searches for lower states under strain, in the DFT code (127 atoms): 2,021 s on 8 vCPUs (AMD EPYC 9755).", "HSE06 relaxation and search for lower states of the perfect supercell, in the DFT code (126 atoms): 28 s on one H200.", "HSE06 relaxation and search for lower states, in the DFT code (127 atoms): 48 s on one H100.", "HSE06 saddle search and search for lower states, in the DFT code (127 atoms): 41 s on one H100.", "PBEsol relaxation and search for lower states of the perfect supercell, in the DFT code (126 atoms): 83 s on 8 vCPUs (AMD EPYC).", "PBEsol relaxation and search for lower states, in the DFT code (127 atoms): 170 s on 8 vCPUs (AMD EPYC 9755).", "PBEsol saddle search and search for lower states, in the DFT code (127 atoms): 255 s on 8 vCPUs (AMD EPYC 9755)."]}